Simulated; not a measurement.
{"fragment": "TaCp2", "formula": "TaC10H10", "abbreviations": {"Cp": "cyclopentadienyl, C5H5"}, "face": "ε-TaN(10-11)", "about": "Part of a network of reactions for the thermal atomic layer deposition of TaN on itself. The slab was cut from the crystal at rev-vdW-DF2's lattice (a = 5.210, c = 2.913 Å), and is 9.2 Å thick, with its lowest 58% of atoms held and N outermost. In rev-vdW-DF2 it had the lowest surface energy of 12 endings with the film's own formula, of 4 low-index faces that aren't polar, each in its smallest cell. In rev-vdW-DF2's tests of this slab with Cl, CO and an adatom, a finer k-mesh than the energies' moved an energy of adsorption by up to 0.02 eV (0.7%), a wider cell (where the site was the same) by 0.006 eV (0.3%), and more held layers by 0.03 eV (1.1%), where the percentages are of those energies' mean size. Vibrations are taken on a rigid slab, so by the reduced mass the stretch of a bond to one of its N, other than H's, can be a quarter or more too low. The film is taken to be this form of the crystal, though it may grow in another, or be amorphous.", "method": "Plane-wave PAW DFT. rev-vdW-DF2 made the structures and vibrations, from starts that learned potentials proposed, and r²SCAN+rVV10, optB88-vdW and RPBE are single points on those structures. optB88-vdW is close kin to rev-vdW-DF2, so their agreement shows little, and RPBE has no dispersion, so it binds large fragments too weakly. A star marks what is adsorbed. Each fragment is alone in its cell on a clean face, where a film that grows is crowded and rough. Energies are electronic, with no zero-point energy unless they say so. The slab is Ta84N84, with its lowest 98 atoms held, in a cell of 1.96 nm² by 27.5 Å, with a dipole correction. Its k-mesh is 2×2 shifted for structures and 2×2 shifted for energies, which are extrapolated from a Gaussian smearing of 0.2 eV. Each energy had a search for lower electronic states. rev-vdW-DF2's also tested for a magnet, and the other methods have spin only where it found one. Free molecules and solids were relaxed in rev-vdW-DF2 too, in cells and meshes of their own, and each method has one cutoff for them and the slab. Atoms count as bonded within 1.22 times the sum of their covalent radii plus 0.1 Å, and hollows of different stacking aren't told apart. Wavenumbers are with the slab held still, so by the reduced mass the stretch of a bond to one of its atoms is too low, by up to about half where that atom is much the lighter.", "search": "The learned potential PET-MAD relaxed 112 starts, which were made by docking it at random sites. It then tried 96 changes to the lowest. Another learned potential relaxed 144 more starts. DFT relaxed 2 of the proposed structures.", "known_errors": ["Against 9 binding energies of H, O and small molecules on Ru, Rh and Ir, derived from measurements, the mean absolute error was 0.33 eV (29% of the mean size) in rev-vdW-DF2, 0.49 (43%) in r²SCAN+rVV10, 0.33 (29%) in optB88-vdW and 0.29 (25%) in RPBE. In rev-vdW-DF2, all of them were too strong. RPBE's error is mostly that of NH₃ and two alkanes, which it binds too weakly or not at all. In rev-vdW-DF2, 7 differences between them of over 0.2 eV (0.61 on average) were 25% off, and 100% had the right sign. So rev-vdW-DF2 missed our pass mark (0.2 eV and 25%, with differences under 50% off and 85% right in sign). Trends between faces are barely tested. No measured case had a halogen, a precursor or a large ligand, or was on Mo or a compound.", "In all 26 whole reactions that were checked against tabulated enthalpies (of metal halides, carbonyls and RuO₄), all four methods put the way from the gaseous precursor to the film too far uphill, by a mean 1.6 to 1.9 eV a molecule (47% to 57% of the mean size). Their spread doesn't show this error, and how it's shared among the steps is unknown.", "A random 75 early fragments were searched again, about three times as hard and from another seed. In rev-vdW-DF2 that found a state over 0.1 eV lower (3% of a mean formation energy) in 6 of them, by at most 0.8 eV. The larger ones among them had had about 50 to 65 starts on PET-MAD, where later ones have 112."], "first_starts_that_became_something_else_on_PET-MAD": {"TaH(cyclo[CCHCHCHCH])(Cp)*": 12, "Ta(cyclo[CCHCHCHCH])(Cp)* + H*": 3, "TaH(cyclo[CCCHCHCH])(Cp)* + H*": 2}, "formation_energy_eV": {"reaction": "Ta(solid) + 10 CH4(g) → TaCp2* + 15 H2(g)", "rev-vdW-DF2": 7.73, "r²SCAN+rVV10": 8.81, "optB88-vdW": 7.76, "RPBE": 11.27, "range": "3.54 eV, 40% of their mean size (1.08 eV without RPBE)", "signs": "agree"}, "in_rev-vdW-DF2": {"bonded": "Ta to 2 N and 4 Ta; C to 1 Ta (×2); C to 1 N and 2 Ta; C to 2 Ta (×2)", "bonds_to_the_slab_Å": {"Ta1–N(s)": [2.09, 2.12], "Ta1–Ta(s)": [2.87, 2.98, 3.24, 3.26], "C2–Ta(s)": [2.35], "C4–Ta(s)": [2.38], "C6–N(s)": [1.48], "C6–Ta(s)": [2.63, 2.67], "C8–Ta(s)": [2.34, 2.39], "C10–Ta(s)": [2.38, 2.4]}, "own_bonds_Å": {"Ta1–C2": 2.52, "Ta1–C4": 2.47, "C2–C4": 1.51, "C4–C6": 1.58, "C6–C8": 1.59, "C2–C10": 1.53, "C8–C10": 1.52, "Ta1–C12": 2.5, "Ta1–C14": 2.5, "C12–C14": 1.42, "Ta1–C16": 2.47, "C14–C16": 1.42, "Ta1–C18": 2.47, "C16–C18": 1.42, "Ta1–C20": 2.47, "C12–C20": 1.42, "C18–C20": 1.43}, "bader_charge_e": -0.17, "bader_charges_e": {"Ta1": 1.55, "C2": -0.38, "C4": -0.45, "C6": 0.33, "C8": -0.47, "C10": -0.42, "C12": -0.11, "C14": -0.13, "C16": -0.15, "C18": -0.15, "C20": -0.16}, "work_function_eV": {"clean": 4.27, "with_it": 3.75}, "d_band_centre_of_the_bonded_atoms_when_clean_eV": 0.94, "largest_move_of_a_slab_atom_Å": 0.21, "wavenumbers_cm-1": "50 83 104 129 152 160 243 262 270 276 283 323 377 408 459 510 583 590 630 658 751 779 787 792 794 814 830 833 854 876 892 900 915 934 1002 1006 1019 1041 1056 1063 1067 1126 1154 1171 1221 1236 1252 1259 1268 1364 1368 1424 1434 2870 2894 2952 3003 3047 3122 3132 3141 3147 3160", "poses_and_their_eV_above_it_on_the_structures_mesh": [["Ta to 2 N and 4 Ta; C to 1 Ta (×2); C to 1 N and 2 Ta; C to 2 Ta (×2)", 0.0], ["Ta to 2 N and 4 Ta; H to 1 Ta (×2); C to 2 Ta; C to 3 Ta; C to 1 Ta (×2)", 0.36]], "structure_Å": "Ta1 0.00 0.00 1.10; C2 -0.76 2.37 1.51; H3 -1.33 2.07 2.39; C4 0.75 2.31 1.55; H5 1.19 2.07 2.52; C6 1.29 3.75 1.18; H7 1.78 4.19 2.08; C8 0.01 4.63 0.85; H9 0.06 5.54 1.47; C10 -1.22 3.77 1.07; H11 -1.98 4.15 1.78; C12 0.62 -1.74 2.78; H13 1.27 -2.55 2.45; C14 -0.80 -1.73 2.72; H15 -1.44 -2.53 2.33; C16 -1.25 -0.47 3.18; H17 -2.29 -0.15 3.25; C18 -0.11 0.28 3.55; H19 -0.12 1.28 3.98; C20 1.06 -0.49 3.28; H21 2.09 -0.19 3.44; Ta(s) -1.21 -1.05 -1.29; Ta(s) 2.08 -1.58 -0.86; Ta(s) -1.59 2.19 -0.69; N(s) -0.09 0.75 -0.85; Ta(s) 1.83 1.73 -0.49; N(s) 0.25 -1.82 0.04; Ta(s) 0.93 4.55 -1.30; N(s) 2.30 3.69 0.10; Ta(s) -1.77 5.44 -0.52"}, "run_times": ["a search for a fragment's poses with the learned potential PET-MAD (189 atoms): 1,818 s on 16 vCPUs (Intel Xeon).", "relaxations with a learned potential, and not DFT (189 atoms): 51 s on one shared H100.", "rev-vdW-DF2 relaxation of a slab, 3 runs (168 to 189 atoms): 202 to 3,880 s each on 16 vCPUs (AMD EPYC, Intel Xeon).", "a run of the DFT code that needed more memory, 2 runs (168 to 189 atoms): 312 to 454 s each on 16 vCPUs (AMD EPYC, Intel Xeon).", "rev-vdW-DF2 single point on a slab, with a search for lower electronic states, 2 runs (168 to 189 atoms): 890 to 1,995 s each on 32 vCPUs (AMD EPYC, Intel Xeon).", "r²SCAN+rVV10 single point on a slab, with a search for lower electronic states, 2 runs (168 to 189 atoms): 684 to 1,000 s each on 16 vCPUs (AMD EPYC, Intel Xeon).", "optB88-vdW single point on a slab, with a search for lower electronic states, 2 runs (168 to 189 atoms): 223 to 496 s each on 16 vCPUs (Intel Xeon).", "RPBE single point on a slab, with a search for lower electronic states, 2 runs (168 to 189 atoms): 302 to 431 s each on 16 vCPUs (Intel Xeon).", "rev-vdW-DF2 single point on a slab, with a search for lower electronic states (168 atoms): 192 s on 16 vCPUs (AMD EPYC).", "rev-vdW-DF2 force constants of an adsorbate by finite differences in the DFT code, 4 runs (189 atoms): 4,968 to 10,529 s each on 16 vCPUs (AMD EPYC, Intel Xeon)."]}